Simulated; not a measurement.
{"formula": "Zr2Mo2C3", "space_group": "C2/m", "property": "electron–phonon coupling and superconductivity", "method": {"name": "Harmonic phonons and their coupling to the electrons by linear response in r²SCAN, without spin–orbit coupling, and then the isotropic Eliashberg equations, with an assumed μ* of 0.13, the conventional value (arXiv:cond-mat/9604124), which we take at the phonons' root mean square energy", "program": "dft", "known_error": "In our tests on 39 superconductors it gave 0.3 to 5.5 times the measured transition temperature, and typically 1.3 times, on 20 its λ was typically 1.5 times the value inferred from experiment, and a few metals that hardly superconduct, or don't, got transitions of up to 12 K."}, "notes": ["The mesh of phonons stands for a supercell 12 Å wide. The electrons' smearing of 0.4 eV, with which the phonons were calculated, can hide a weak charge-density wave. For the sums over the Fermi surface, the phonons and their coupling were interpolated onto a much denser mesh.", "Our own script gets the gap at 0 K, which is Δ and not 2Δ, from the isotropic transition by Mitrović's fit, the coherence length from that gap, and the penetration depth from λ and the plasma energy, as means over directions for a crystal without defects."], "structure": {"cell": {"a": 11.017, "b": 3.204, "c": 5.488, "beta": 108.15}, "sites": [["Zr", "4i", 0.385, 0, 0.1559], ["Mo", "4i", 0.1489, 0, 0.3413], ["C", "2a", 0, 0, 0], ["C", "4i", 0.2472, 0, 0.748]], "relaxed_in": "r²SCAN", "starting_structure": "a calculated one from the Open Quantum Materials Database"}, "values": {"electron_phonon_coupling_lambda": 0.5, "lambda_by_the_element_that_moves": {"Zr": 0.18, "Mo": 0.19, "C": 0.13}, "three_lowest_branches_share_of_lambda_percent": 30, "most_strongly_coupled_share_of_the_zone_that_gives_half_of_lambda_percent": 42, "superconducting_temperature_K": 1.9, "superconducting_temperature_at_other_mu_star_K": {"0.10": 3.3, "0.16": 0.99}, "superconducting_temperature_anisotropic_K": 2.0, "superconducting_temperature_by_mcmillans_formula_K": 2.3, "superconducting_temperature_by_allen_and_dynes_formula_K": 2.4, "superconducting_gap_meV": 0.29, "gap_spread_percent": 38, "london_penetration_depth_nm": 60, "coherence_length_nm": 210, "sommerfeld_coefficient_with_phonon_enhancement_mJ_per_K2_per_mol_of_formula_units": 10, "states_of_both_spins_at_fermi_level_per_eV_per_atom": 0.42, "plasma_energy_eV": 4.0, "root_mean_square_fermi_speed_1e6_m_per_s": 0.44, "coupling_weighted_logarithmic_mean_phonon_energy_meV": 28, "coupling_weighted_root_mean_square_phonon_energy_meV": 41, "lambda_times_mean_square_phonon_energy_meV2": 830, "phonon_energy_below_which_half_of_lambda_lies_meV": 24, "highest_phonon_energy_meV": 89}, "ground_state": {"method": "r²SCAN", "program": "dft", "energy_above_hull_meV_per_atom": 6, "magnetic_order": "none"}, "notes_on_the_results": {"notes": ["The anisotropic transition temperature is from equations that let the gap vary over the Fermi surface, and follow the density of states away from the Fermi level. At a quarter of that temperature, the middle 90% of the states at the Fermi level have gaps of 0.24 to 0.36 meV, a spread of 38% of their mean.", "With an eighth of the points on the mesh for the Fermi surface, λ comes out within 1%, and the transition within 0.1 K. The full mesh's density of states is within 3% of the converged one. The phonons' own mesh wasn't refined. At q = (0, 0, 0.5), q = (0.5, 0.5, 0) and q = (1, 0, −0.5) in the reciprocal axes of the cell that is given, where a distortion would double the primitive cell, the phonons are merely interpolated, so an instability there could be missed."]}, "run_times": {"this_property": ["r²SCAN single point, 2 runs (7 atoms): 15 s (120 k-points) and 26 s (972 k-points) on 4 vCPUs (Intel Xeon).", "r²SCAN relaxation (7 atoms, 432 k-points, 4 steps): 5 s on 16 vCPUs (AMD EPYC).", "r²SCAN DFPT electron–phonon coupling with its ground state, Boltzmann resistivity and Eliashberg equations (7 atoms, 432 k-points, 16-point q-mesh, 8,192-point fine k- and q-mesh): 56 min on 60 vCPUs (Intel Xeon).", "Together these used 56 vCPU-hours."]}}